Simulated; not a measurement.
{"reaction": "PH2(NiPr2) → PH2 + NiPr2", "what": "Loss of NiPr2 from (diisopropylamino)phosphine as a radical, in the gas", "ligands": {"NiPr2": "diisopropylamido"}, "about": "Each species is calculated as one uncharged molecule in vacuum, in its lowest form found, whatever its form in a real solid, liquid or vapour. Molecules are chosen to fill series, and some have never been made.", "series": ["Loss of NiPr2 from MH2(NiPr2) as a radical, in the gas", "Loss of X from PH2X as a radical, in the gas", "Loss of NiPr2 from P(NiPr2)Z2 as a radical, in the gas"], "method": {"program": "The DFT code, in Gaussian basis sets, with all electrons and scalar relativity (X2C).", "structures": "Shapes, conformers and spins were searched with the learned potential OrbMol-v2. The lowest few of each spin were then relaxed in PBE0-D3(BJ), which also gave the harmonic vibrations. That used x2c-TZVPPall on C and H, and the energies' basis on other atoms.", "energies": "Single points on those structures, each with a search for lower electronic states, in x2c-TZVPPall (quadruple zeta from K on) with added diffuse functions, and with no counterpoise correction. Open shells are unrestricted, and so is a singlet where that lowers it. Each species has the spin that is lowest in ωB97M-V, which is the main method. ωB97M(2) is a double hybrid.", "CCSD(T)": "On restricted Hartree–Fock orbitals, in x2c-TZVPPall, plus MP2's change on going to x2c-QZVPPall with added diffuse functions. Hf to Hg instead have cc-pwCVTZ-PP and cc-pwCVQZ-PP, with core potentials. The valence is correlated, with any shells just under it, and the rest is frozen. It isn't extrapolated to a complete basis.", "thermal_terms": "An ideal gas at 1 bar, of rigid rotors with PBE0-D3(BJ)'s unscaled harmonic vibrations. The entropy of modes under about 100 cm⁻¹ is damped by Grimme's formula. Only one conformer counts, so entropies and free energies of floppy molecules are rough. All the methods share these terms, and the spin–orbit shift.", "charges_and_bond_orders": "Intrinsic charges and spin populations come from the DFT code's own form of intrinsic atomic orbitals, and bond orders are Wiberg–Mayer indices in similar orbitals.", "spin_orbit_coupling": "Only degenerate radicals' first-order lowering is counted, from their PBE0 orbitals, or for a free atom from the DFT code's built-in PBE atom."}, "check_against_measurements": "This reaction counts as unchecked, as the check had too few cases like it. On 36 measured main-group bond enthalpies (nearly all to H, halogens or alkyls, and none of them to Ga or In), ωB97M-V is off by a mean of 10 kJ/mol (3.1%), and passes the marks that were set beforehand.", "check_of_the_search": "Of 139 random reactions that were searched again, with 2.5 times the effort and other random starts, 0 of 263 species and 2 of 32 saddles came out over 4 kJ/mol lower. The largest fall in a barrier was 41 kJ/mol (13%). The reaction enthalpies moved by a mean of 0.1 kJ/mol (0.04%). That leaves out 1 whose repeat hadn't ended.", "products_less_reactants": {"enthalpy_at_298_K_kJ_per_mol": {"ωB97M-V": 272.9, "PBE0-D3(BJ)": 258.6, "r²SCAN-D4": 236.3, "ωB97M(2)": 274.3, "CCSD(T)": 264.9}, "agreement": "The 5 values agree on its sign. They span 38 kJ/mol, or 14% of ωB97M-V's.", "its_parts_kJ_per_mol": {"ωB97M-V electronic energy": 289.9, "spin–orbit shift": 0.0, "PBE0-D3(BJ) zero-point energy": -21.9, "heating to 298 K": 4.9}, "PBE0-D3(BJ)_entropy_at_298_K_J_per_mol_K": 178, "ωB97M-V_Gibbs_energy_at_1_bar_kJ_per_mol": {"298 K": 220, "500 K": 183, "700 K": 147}, "D3(BJ)_dispersion's_part_of_PBE0's_value_kJ_per_mol": 17.5}, "the_broken_bond_in_PBE0-D3(BJ)": {"ligand": "NiPr2", "distances_Å": {"P–N": 1.684}, "bond_order": 0.98, "relaxed_force_constant_N_per_m": 439, "ligand's_intrinsic_charge_e": -0.25, "ligand's_Bader_charge_e": -0.69, "electronic_energy_to_part_the_unrelaxed_fragments_kJ_per_mol": 295, "their_relaxation_afterwards_kJ_per_mol": {"the rest": 0, "the ligand": -21}}, "ceilings_on_the_rate": {"method": "A rough ceiling, as no path was searched: the equilibrium constant, times the rate at which the two products would rejoin if every collision of hard spheres 5 Å across did so, and at most kT/h. A barrier to rejoining, a change of spin or the need to line up makes the real rate lower, perhaps by powers of ten. It's the forward rate alone, in the high-pressure limit, so a small molecule at a reactor's pressure can be far slower, and a surface far faster. The rates aren't checked against measurements, and an error of 10 kJ/mol changes one 8-fold at 300 °C. The methods share their entropies, whose error can be tenfold too, and isn't in the spread.", "200 °C": {"log10_of_the_rate_per_s": {"ωB97M-V": -10.9, "PBE0-D3(BJ)": -9.3, "r²SCAN-D4": -6.8, "ωB97M(2)": -11.0, "CCSD(T)": -10.0}, "spread_across_methods_in_powers_of_ten": 4.2, "in_ωB97M-V": {"set_by": "the products' parting", "ΔH_kJ_per_mol": 273, "log10_of_the_prefactor_of_exp(−ΔH/RT)_per_s": 19.3}}, "300 °C": {"log10_of_the_rate_per_s": {"ωB97M-V": -5.6, "PBE0-D3(BJ)": -4.3, "r²SCAN-D4": -2.3, "ωB97M(2)": -5.8, "CCSD(T)": -4.9}, "spread_across_methods_in_powers_of_ten": 3.5, "in_ωB97M-V": {"set_by": "the products' parting", "ΔH_kJ_per_mol": 272, "log10_of_the_prefactor_of_exp(−ΔH/RT)_per_s": 19.2}}, "400 °C": {"log10_of_the_rate_per_s": {"ωB97M-V": -2.0, "PBE0-D3(BJ)": -0.9, "r²SCAN-D4": 0.9, "ωB97M(2)": -2.1, "CCSD(T)": -1.3}, "spread_across_methods_in_powers_of_ten": 2.9, "in_ωB97M-V": {"set_by": "the products' parting", "ΔH_kJ_per_mol": 272, "log10_of_the_prefactor_of_exp(−ΔH/RT)_per_s": 19.1}}}, "species": [{"species": "PH2(NiPr2)", "name": "(diisopropylamino)phosphine", "formula": "C6H16NP", "spin": "singlet", "starts_relaxed": {"by the learned potential": 32, "by DFT, until clearly higher": 3}, "in_PBE0-D3(BJ)": {"bonds_to_the_centre": [{"ligand": "H", "count": 2, "distances_Å": {"P–H": 1.427}, "bond_order": 0.93, "relaxed_force_constant_N_per_m": 293, "ligand's_intrinsic_charge_e": -0.05}, {"ligand": "NiPr2", "count": 1, "distances_Å": {"P–N": 1.684}, "bond_order": 0.98, "relaxed_force_constant_N_per_m": 439, "ligand's_intrinsic_charge_e": -0.25}], "angles_degrees": {"H–P–H": [92], "H–P–N": [103]}, "centre's_charge_e": {"intrinsic": 0.35, "Bader": 1.77}, "dipole_moment_D": 1.57, "highest_filled_level_eV": -6.32, "orbital_gap_eV": 6.08, "zero_point_energy_kJ_per_mol": 559.8, "entropy_at_298_K_J_per_mol_K": 425, "strongest_harmonic_infrared_bands_[cm⁻¹,km/mol]": [[1148, 63], [1242, 92], [2330, 103], [2340, 115], [3130, 146]], "atoms_Å": "P 0.000 0.000 0.000; H 0.069 0.837 -1.154; H 1.385 -0.326 -0.093; C -0.584 -1.235 -3.059; C -0.376 -2.089 -1.817; C 1.036 -2.651 -1.762; N -0.746 -1.390 -0.588; C -1.866 -1.925 0.184; C -3.178 -1.879 -0.590; C -1.582 -3.321 0.723; H -1.609 -0.863 -3.108; H -0.384 -1.817 -3.961; H 0.090 -0.376 -3.063; H -1.058 -2.940 -1.893; H 1.168 -3.287 -0.886; H 1.245 -3.244 -2.655; H 1.777 -1.851 -1.717; H -1.968 -1.256 1.043; H -3.395 -0.862 -0.918; H -3.148 -2.523 -1.472; H -4.003 -2.223 0.037; H -2.408 -3.664 1.350; H -0.671 -3.323 1.323; H -1.461 -4.048 -0.084"}}, {"species": "PH2", "name": "phosphorus dihydride", "formula": "H2P", "spin": "doublet", "⟨S²⟩_in_ωB97M-V": 0.753, "starts_relaxed": {"by the learned potential": 8, "by DFT, until clearly higher": 3}, "in_PBE0-D3(BJ)": {"bonds_to_the_centre": [{"ligand": "H", "count": 2, "distances_Å": {"P–H": 1.423}, "bond_order": 1.0, "relaxed_force_constant_N_per_m": 329, "ligand's_intrinsic_charge_e": 0.01}], "angles_degrees": {"H–P–H": [91]}, "centre's_charge_e": {"intrinsic": -0.02, "Bader": 1.03}, "centre's_intrinsic_spin_population": 1.05, "dipole_moment_D": 0.58, "highest_filled_level_eV": -7.24, "orbital_gap_eV": 4.13, "zero_point_energy_kJ_per_mol": 35.3, "entropy_at_298_K_J_per_mol_K": 213, "strongest_harmonic_infrared_bands_[cm⁻¹,km/mol]": [[1116, 17], [2388, 48], [2398, 57]], "atoms_Å": "P 0.000 0.000 0.000; H -0.328 -0.285 1.355; H 1.155 -0.830 0.067"}}, {"species": "NiPr2", "name": "diisopropylaminyl radical", "formula": "C6H14N", "smiles": "CC(C)[N]C(C)C", "spin": "doublet", "⟨S²⟩_in_ωB97M-V": 0.754}], "run_times": ["search over shapes, conformers and spins, with the learned potential OrbMol-v2, 3 runs (3 to 24 atoms): 6 to 94 s each on 4 vCPUs (AMD EPYC).", "PBE0-D3(BJ) relaxations and vibrations, in the DFT code, 2 runs (21 to 24 atoms): 71 to 178 s each on 8 vCPUs (AMD EPYC).", "single points in four functionals, with PBE0's charges and bond orders, in the DFT code, 2 runs (21 to 24 atoms): 65 to 278 s each on 8 vCPUs (AMD EPYC, Intel Xeon).", "PBE0-D3(BJ) relaxations and vibrations, in the DFT code (3 atoms): 12 s on 4 vCPUs (AMD EPYC).", "single points in four functionals, with PBE0's charges and bond orders, in the DFT code (3 atoms): 11 s on 4 vCPUs (AMD EPYC).", "CCSD(T) in a triple-zeta basis, and MP2 in a quadruple-zeta one, in the DFT code, 2 runs (21 to 24 atoms): 393 to 586 s each on 32 vCPUs (AMD EPYC).", "CCSD(T) in a triple-zeta basis, and MP2 in a quadruple-zeta one, in the DFT code (3 atoms): 4 s on 4 vCPUs (AMD EPYC).", "CCSD(T) in a triple-zeta basis, and MP2 in a quadruple-zeta one, in the DFT code, in which at least one calculation stopped for want of memory (21 atoms): 104 s on 16 vCPUs (AMD EPYC).", "PBE0-D3(BJ) single points of the two unrelaxed fragments, in the DFT code (21 atoms): 14 s on 8 vCPUs (AMD EPYC)."]}